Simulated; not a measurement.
{"material": "HfO2 with Lu on 3.12% of the cation sites and Nb on 3.12% of the cation sites, stress-free", "series": ["Fluorite oxides with 1 Lu on cation sites and 1 Nb on cation sites, in a cell of 32 formula units, stress-free: the host changes", "HfO2 with 1 X on cation sites and 1 Nb on cation sites, in a cell of 32 formula units, stress-free: the element X changes", "HfO2 with n Lu on cation sites and n Nb on cation sites, in a cell of 32 formula units, stress-free: the number n changes"], "method": "Plane-wave PAW DFT in our DFT code, with static nuclei, in a neutral periodic cell of 32 formula units, Hf30LuNbO64. Structures were searched with the learned potential PET-MAD, which also proposed the steps, and relaxed on r²SCAN+rVV10's forces at the k-point (¼, ¼, ¼). Values in r²SCAN, PBEsol and LDA are each relaxed again in that functional, on its own lattice, and HSE06's are single points on the r²SCAN+rVV10 structures. Energies, gaps and charges are taken on four k-points that include Γ, after a search for lower electronic states, which also tries spin in the main method, and in the others if the gap is narrow. A gap is between the last filled and the first empty level there, a defect's included. The smooth cutoff is centred at 570 eV, or 510 eV in HSE06. The cell's edges are free and its angles held, but for the monoclinic phase's own. The polar phase's long axis is a, its polar and spacer layers alternate along b, and its polar axis is c. Space groups are those of the pure oxides. Each phase was tested for a plateau by relaxing its atoms further, towards 0.001 eV/Å, and then its cell if they moved, and any fall of over 0.5 meV per formula unit was kept. The cations are in one fixed quasi-random arrangement. Coordinations are Hoppe's effective ones, with their weighted bond lengths. The search for the tetragonal phase leans against forms in which Hf and Zr lose their eighth bond, and of two searches for a sevenfold phase, one that keeps it whole is preferred to one that half collapses. Two cells' levels are lined up by the mean electrostatic potential at their O atoms. There is no vibrational, surface or interface energy.", "known_errors": ["The checks against measurements give mean differences, for r²SCAN+rVV10 unless another method is named. Our marks were set beforehand. A value's is in brackets, and changes between compositions or stresses have to be within 50% of their size, with 80% going the right way.", "The polar phase's lattice constants, against measured ones of HfO2 with Ce, Y or Zr and of ZrO2: 0.6% off on 16 values (mark 1%). This met our marks.", "The HSE06 gap, against a film of Hf0.5Zr0.5O2: 6% too high on 1 value (mark 10%). This met our marks.", "The tetragonal phase's energy over the monoclinic's at 0 K, against the heats of that change in hot HfO2 and ZrO2: 28% too high on 2 values (mark 30%); the change is 98% off. This missed our marks.", "Whether the dopants with which one lab found a high remanent polarisation (Y, La, Sr, Ba, Nd, Sm and Er) favour polar over monoclinic HfO2, at 6.25%, more than those with a low one (Al, Ga, In, Mg, Co and Ni): 42 of 42 pairs go the right way. This met our marks. The order within either group wasn't tested.", "Which way HfO2's phases move with more Y, Sr, Ba, Mg or Ce, against experiment: 5 of 6 go the right way. This met our marks. The wrong one is Mg's.", "Other dopants weren't checked, nor the effects of vacancies or strain.", "VASP's r²SCAN+rVV10 differs by 6% on 23 energies (of 36 meV per formula unit on average).", "In undoped crystals, on 33 energies (of 47 meV per formula unit on average), the differences from the RPA are 6% for r²SCAN+rVV10, 33% for r²SCAN, 13% for PBEsol, 35% for LDA and 50% for HSE06.", "A doped cell's stress-free phases are searched twice, the second time harder. So a lower form may remain.", "Another quasi-random arrangement of the dopants changed 84 energies between phases by 24% on average, and 28 meV per formula unit at most."], "energy_over_the_polar_phase_meV_per_formula_unit": {"monoclinic (P2₁/c)": {"r²SCAN+rVV10": -42.1, "r²SCAN": -59.2, "PBEsol": -58.8, "LDA": -47.9, "HSE06": -66.6, "methods_agree_on_the_sign": "yes"}, "antipolar orthorhombic (Pbca)": {"r²SCAN+rVV10": -19.7, "r²SCAN": -15.7, "PBEsol": -16.7, "LDA": -18.8, "HSE06": -13.0, "methods_agree_on_the_sign": "yes"}, "tetragonal (P4₂/nmc)": {"r²SCAN+rVV10": 71.4, "r²SCAN": 72.2, "PBEsol": 66.7, "LDA": 60.9, "HSE06": 66.1, "methods_agree_on_the_sign": "yes"}, "non-polar orthorhombic (Pbcn)": {"r²SCAN+rVV10": 64.1, "r²SCAN": 18.9, "PBEsol": 60.3, "LDA": 120.7, "HSE06": -6.6, "methods_agree_on_the_sign": "no"}}, "lowest_of_these": {"r²SCAN+rVV10": "monoclinic", "r²SCAN": "monoclinic", "PBEsol": "monoclinic", "LDA": "monoclinic", "HSE06": "monoclinic"}, "r²SCAN+rVV10_over_the_polar_phase_in_two_other_quasi_random_arrangements_searched_once_meV_per_formula_unit": [{"monoclinic": -42.5, "antipolar": -19.9, "tetragonal": 67.2, "Pbcn": 60.3}, {"monoclinic": -43.5, "antipolar": -18.9, "tetragonal": 70.8, "Pbcn": 61.9}], "changes": {"from": "HfO2, stress-free", "the monoclinic (P2₁/c) phase's energy over the polar phase's, in meV per formula unit": {"r²SCAN+rVV10": 2.1, "r²SCAN": 2.5, "PBEsol": 2.0, "LDA": 1.7, "HSE06": 2.7, "methods_agree_on_the_sign": "too close to tell"}, "the antipolar orthorhombic (Pbca) phase's energy over the polar phase's, in meV per formula unit": {"r²SCAN+rVV10": 0.1, "r²SCAN": 0.3, "PBEsol": 0.0, "LDA": -0.2, "HSE06": 0.4, "methods_agree_on_the_sign": "too close to tell"}, "the tetragonal (P4₂/nmc) phase's energy over the polar phase's, in meV per formula unit": {"r²SCAN+rVV10": -9.9, "r²SCAN": -10.5, "PBEsol": -8.6, "LDA": -7.4, "HSE06": -11.1, "methods_agree_on_the_sign": "yes"}, "the non-polar orthorhombic (Pbcn) phase's energy over the polar phase's, in meV per formula unit": {"r²SCAN+rVV10": -1.8, "r²SCAN": -1.5, "PBEsol": -2.3, "LDA": -2.3, "HSE06": -2.5, "methods_agree_on_the_sign": "too close to tell"}, "the polar phase's gap, in eV": {"r²SCAN+rVV10": -1.48, "r²SCAN": -1.46, "PBEsol": -1.27, "LDA": -1.26, "HSE06": -1.51, "methods_agree_on_the_sign": "yes"}, "the polar phase's last filled and first empty levels, in eV": {"HSE06": [0.04, -1.47]}}, "phases": {"polar orthorhombic (Pca2₁)": {"search": "PET-MAD relaxed 51 starts, of which 51 kept this phase, and r²SCAN+rVV10 refined 2.", "r²SCAN+rVV10": {"a_b_c_A": [5.234, 5.021, 5.046], "volume_per_cation_site_A3": 33.15, "by_element": {"Lu": {"coordination": 6.8, "bond_A": 2.225, "bader_charge_e": 2.22}, "Hf": {"coordination": 6.8, "bond_A": 2.131, "bader_charge_e": 2.73}, "Nb": {"coordination": 6.5, "bond_A": 2.045, "bader_charge_e": 2.88}, "O": {"coordination": 3.4, "bond_A": 2.129, "bader_charge_e": -1.36}}, "mean_anion_shifts_from_fluorite_A": {"tetragonal_along_a": 0.352, "polar_along_c": 0.286, "antipolar_along_c": 0.285}, "rms_shift_from_the_pure_phase_A": 0.05}, "r²SCAN": {"a_b_c_A": [5.251, 5.032, 5.063]}, "PBEsol": {"a_b_c_A": [5.231, 5.019, 5.045]}, "LDA": {"a_b_c_A": [5.184, 4.979, 5.0]}, "gap_eV": {"r²SCAN+rVV10": 3.5, "r²SCAN": 3.52, "PBEsol": 3.11, "LDA": 3.11, "HSE06": 4.63}}, "monoclinic (P2₁/c)": {"search": "PET-MAD relaxed 51 starts, of which 51 kept this phase, and r²SCAN+rVV10 refined 2.", "r²SCAN+rVV10": {"a_b_c_A": [5.26, 5.091, 5.186], "angles_deg": [90.0, 90.0, 99.3], "volume_per_cation_site_A3": 34.27, "by_element": {"Lu": {"coordination": 6.8, "bond_A": 2.216, "bader_charge_e": 2.21}, "Hf": {"coordination": 6.7, "bond_A": 2.126, "bader_charge_e": 2.72}, "Nb": {"coordination": 6.5, "bond_A": 2.042, "bader_charge_e": 2.88}, "O": {"coordination": 3.4, "bond_A": 2.126, "bader_charge_e": -1.36}}}, "r²SCAN": {"a_b_c_A": [5.296, 5.115, 5.184], "angles_deg": [90.0, 90.0, 99.5]}, "PBEsol": {"a_b_c_A": [5.273, 5.1, 5.177], "angles_deg": [90.0, 90.0, 99.6]}, "LDA": {"a_b_c_A": [5.214, 5.05, 5.144], "angles_deg": [90.0, 90.0, 99.5]}, "gap_eV": {"r²SCAN+rVV10": 3.43, "r²SCAN": 3.39, "PBEsol": 2.99, "LDA": 3.05, "HSE06": 4.53}, "last_filled_and_first_empty_levels'_shifts_from_the_polar_phase_eV": {"HSE06": [0.03, -0.07]}}, "antipolar orthorhombic (Pbca)": {"search": "PET-MAD relaxed 51 starts, of which 51 kept this phase, and r²SCAN+rVV10 refined 2.", "r²SCAN+rVV10": {"a_b_c_A": [5.221, 4.993, 5.05], "volume_per_cation_site_A3": 32.91, "by_element": {"Lu": {"coordination": 6.9, "bond_A": 2.228, "bader_charge_e": 2.22}, "Hf": {"coordination": 6.8, "bond_A": 2.133, "bader_charge_e": 2.73}, "Nb": {"coordination": 6.6, "bond_A": 2.05, "bader_charge_e": 2.88}, "O": {"coordination": 3.4, "bond_A": 2.13, "bader_charge_e": -1.36}}}, "r²SCAN": {"a_b_c_A": [5.231, 5.008, 5.065]}, "PBEsol": {"a_b_c_A": [5.219, 4.992, 5.048]}, "LDA": {"a_b_c_A": [5.178, 4.95, 5.003]}, "gap_eV": {"r²SCAN+rVV10": 3.59, "r²SCAN": 3.58, "PBEsol": 3.19, "LDA": 3.21, "HSE06": 4.73}, "last_filled_and_first_empty_levels'_shifts_from_the_polar_phase_eV": {"HSE06": [-0.13, -0.03]}}, "tetragonal (P4₂/nmc)": {"search": "PET-MAD relaxed 51 starts, of which 51 kept this phase, and r²SCAN+rVV10 refined 9.", "r²SCAN+rVV10": {"a_b_c_A": [5.18, 5.053, 5.049], "volume_per_cation_site_A3": 33.04, "by_element": {"Lu": {"coordination": 7.5, "bond_A": 2.263, "bader_charge_e": 2.23}, "Hf": {"coordination": 6.6, "bond_A": 2.138, "bader_charge_e": 2.74}, "Nb": {"coordination": 4.3, "bond_A": 1.918, "bader_charge_e": 2.84}, "O": {"coordination": 3.3, "bond_A": 2.133, "bader_charge_e": -1.36}}, "rms_shift_from_the_pure_phase_A": 0.08, "share_of_Hf_and_Zr_with_eight_bonds_of_those_that_vacancies_allow": 1}, "r²SCAN": {"a_b_c_A": [5.209, 5.066, 5.062]}, "PBEsol": {"a_b_c_A": [5.172, 5.051, 5.047]}, "LDA": {"a_b_c_A": [5.104, 5.01, 5.005]}, "gap_eV": {"r²SCAN+rVV10": 3.7, "r²SCAN": 3.79, "PBEsol": 3.32, "LDA": 3.19, "HSE06": 4.95}, "last_filled_and_first_empty_levels'_shifts_from_the_polar_phase_eV": {"HSE06": [-0.15, 0.17]}}, "non-polar orthorhombic (Pbcn)": {"search": "PET-MAD relaxed 51 starts, of which 51 kept this phase, and r²SCAN+rVV10 refined 2.", "r²SCAN+rVV10": {"a_b_c_A": [5.716, 4.904, 5.205], "volume_per_cation_site_A3": 36.48, "by_element": {"Lu": {"coordination": 5.9, "bond_A": 2.185, "bader_charge_e": 2.23}, "Hf": {"coordination": 5.8, "bond_A": 2.08, "bader_charge_e": 2.74}, "Nb": {"coordination": 5.6, "bond_A": 1.986, "bader_charge_e": 2.91}, "O": {"coordination": 2.9, "bond_A": 2.079, "bader_charge_e": -1.36}}}, "r²SCAN": {"a_b_c_A": [5.742, 4.908, 5.223]}, "PBEsol": {"a_b_c_A": [5.719, 4.907, 5.201]}, "LDA": {"a_b_c_A": [5.648, 4.884, 5.149]}, "gap_eV": {"r²SCAN+rVV10": 4.03, "r²SCAN": 4.03, "PBEsol": 3.64, "LDA": 3.67, "HSE06": 5.21}, "last_filled_and_first_empty_levels'_shifts_from_the_polar_phase_eV": {"HSE06": [-0.37, 0.21]}}}, "r²SCAN+rVV10_structure_of_the_polar_phase": {"cell_A": [[10.468, 0.0, 0.0], [0.0, 10.041, 0.0], [0.0, 0.0, 10.093]], "fractional_positions": {"Lu": "0.0141 0.0081 0.0003", "Hf": "0.0170 0.0087 0.5000; 0.9831 0.2408 0.2505; 0.9849 0.2401 0.7505; 0.0156 0.5088 0.9998; 0.0158 0.5093 0.5001; 0.9826 0.7431 0.2519; 0.9828 0.7414 0.7508; 0.2329 0.0101 0.2501; 0.2336 0.0079 0.7496; 0.2640 0.2390 0.9961; 0.2664 0.2409 0.5003; 0.2338 0.5085 0.7509; 0.2679 0.7431 0.9983; 0.2658 0.7416 0.5008; 0.5159 0.0093 0.0006; 0.5165 0.0074 0.5001; 0.4861 0.2411 0.2521; 0.4839 0.2404 0.7503; 0.5168 0.5083 0.9993; 0.5166 0.5071 0.5008; 0.4835 0.7421 0.2488; 0.4847 0.7408 0.7493; 0.7344 0.0102 0.2492; 0.7341 0.0092 0.7507; 0.7664 0.2413 0.0007; 0.7675 0.2414 0.5014; 0.7332 0.5103 0.2501; 0.7341 0.5081 0.7495; 0.7675 0.7409 0.9982; 0.7655 0.7417 0.5007", "Nb": "0.2331 0.5090 0.2482", "O": "0.1351 0.1524 0.1292; 0.1175 0.1460 0.3761; 0.1328 0.1442 0.6235; 0.1240 0.1512 0.8710; 0.0689 0.4166 0.1883; 0.1872 0.4134 0.4243; 0.0675 0.4097 0.6788; 0.1845 0.4125 0.9335; 0.1390 0.6410 0.1285; 0.1174 0.6438 0.3739; 0.1339 0.6440 0.6249; 0.1170 0.6442 0.8763; 0.0697 0.9088 0.1907; 0.1863 0.9121 0.4341; 0.0658 0.9103 0.6809; 0.1893 0.9077 0.9259; 0.3823 0.1119 0.1254; 0.3675 0.1052 0.3754; 0.3833 0.1055 0.6244; 0.3688 0.1029 0.8748; 0.3128 0.3508 0.1870; 0.4349 0.3381 0.4328; 0.3158 0.3392 0.6812; 0.4324 0.3393 0.9322; 0.3806 0.6017 0.1271; 0.3613 0.6020 0.3711; 0.3834 0.6043 0.6234; 0.3684 0.6050 0.8746; 0.3184 0.8416 0.1786; 0.4347 0.8366 0.4308; 0.3176 0.8384 0.6803; 0.4376 0.8370 0.9323; 0.6316 0.1466 0.1256; 0.6173 0.1454 0.3753; 0.6334 0.1447 0.6251; 0.6155 0.1451 0.8757; 0.5652 0.4104 0.1811; 0.6845 0.4103 0.4310; 0.5660 0.4099 0.6809; 0.6829 0.4102 0.9309; 0.6316 0.6454 0.1251; 0.6143 0.6443 0.3754; 0.6331 0.6442 0.6249; 0.6184 0.6449 0.8745; 0.5656 0.9123 0.1826; 0.6844 0.9111 0.4313; 0.5657 0.9107 0.6807; 0.6842 0.9123 0.9326; 0.8775 0.1099 0.1295; 0.8679 0.1054 0.3763; 0.8838 0.1044 0.6249; 0.8627 0.1111 0.8718; 0.8185 0.3445 0.1807; 0.9356 0.3394 0.4322; 0.8172 0.3397 0.6808; 0.9367 0.3384 0.9338; 0.8844 0.6071 0.1249; 0.8657 0.6051 0.3754; 0.8831 0.6048 0.6245; 0.8674 0.5984 0.8747; 0.8164 0.8406 0.1804; 0.9344 0.8379 0.4327; 0.8148 0.8389 0.6806; 0.9304 0.8306 0.9266"}}, "run_times": ["one phase's search with PET-MAD, and its r²SCAN+rVV10 relaxations in our DFT code, 20 runs (96 atoms): 127 to 758 s each on 8 vCPUs (AMD EPYC, Intel Xeon).", "tighter r²SCAN+rVV10 relaxations of the phases in our DFT code, 15 runs (96 atoms): 71 to 264 s each on 8 vCPUs (AMD EPYC, Intel Xeon).", "r²SCAN+rVV10 single points in our DFT code, with a search for lower electronic states and Bader charges (96 atoms): 1,785 s on 16 vCPUs (Intel Xeon).", "the phases, bands and saddle relaxed again in r²SCAN, in our DFT code, with steps from PET-MAD (96 atoms): 10,560 s on 8 vCPUs (Intel Xeon).", "tighter r²SCAN relaxations of the phases in our DFT code (96 atoms): 603 s on 8 vCPUs (Intel Xeon).", "r²SCAN single points in our DFT code, with a search for lower electronic states (96 atoms): 3,784 s on 8 vCPUs (Intel Xeon).", "the phases, bands and saddle relaxed again in PBEsol, in our DFT code, with steps from PET-MAD (96 atoms): 8,055 s on 8 vCPUs (Intel Xeon).", "tighter PBEsol relaxations of the phases in our DFT code (96 atoms): 1,102 s on 8 vCPUs (Intel Xeon).", "PBEsol single points in our DFT code, with a search for lower electronic states (96 atoms): 617 s on 8 vCPUs (Intel Xeon).", "the phases, bands and saddle relaxed again in LDA, in our DFT code, with steps from PET-MAD (96 atoms): 9,279 s on 8 vCPUs (Intel Xeon).", "tighter LDA relaxations of the phases in our DFT code (96 atoms): 287 s on 8 vCPUs (AMD EPYC).", "LDA single points in our DFT code, with a search for lower electronic states (96 atoms): 176 s on 8 vCPUs (AMD EPYC).", "HSE06 single points in our DFT code, with a search for lower electronic states (96 atoms): 4,230 s on 16 vCPUs (AMD EPYC).", "r²SCAN+rVV10 single points in our DFT code, with a search for lower electronic states, 3 runs (96 atoms): 207 to 644 s each on 16 vCPUs (Intel Xeon, Intel Xeon 6975P-C).", "HSE06 single points in our DFT code, with a search for lower electronic states (96 atoms): 102 s on one H100."]}